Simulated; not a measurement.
{"formula": "Be", "space_group": "P6_3/mmc", "property": "plasma frequency and Fermi velocity", "method": {"name": "r²SCAN", "program": "The DFT code and BoltzTraP2 26.3.1", "known_error": "In our tests on 28 metals, its plasma frequencies missed the measured ones by 13% in the median and were mostly too high, most of all in the magnets Fe and FeSn, at 1.7 and 2.6 times the measured."}, "notes": ["BoltzTraP2 interpolated the bands from 850 irreducible k-points. The sums over the Fermi surface are at 300 K, without spin–orbit coupling. The plasma frequency is Drude's, unscreened. All electrons are taken to have one mean free path λ, which isn't calculated. Correlations that make electrons heavier are left out."], "caution": "The crystal's structure or ground state is in some doubt; see the notes after the results.", "structure": {"cell": {"a": 2.261, "c": 3.571}, "sites": [["Be", "2c", "1/3", "2/3", 0.25]], "relaxed_in": "r²SCAN", "starting_structure": "a measured one from the Crystallography Open Database"}, "values": {"plasma_frequency_eV": 5.95, "rms_fermi_velocity_1e5_m_per_s": 13.8, "resistivity_times_mean_free_path_1e-16_ohm_m2": 19.6, "lowest_plasma_frequency_eV": 4.98, "highest_plasma_frequency_eV": 6.37, "resistivity_times_mean_free_path_along_best_axis_1e-16_ohm_m2": 17.6, "resistivity_times_mean_free_path_along_worst_axis_1e-16_ohm_m2": 25.4}, "ground_state": {"method": "r²SCAN", "program": "dft", "energy_above_hull_meV_per_atom": 0, "magnetic_order": "none"}, "notes_on_the_results": {"notes": ["The plasma frequency is 6.37 eV in the ab plane and 4.98 along c, with a root mean square of 5.95.", "The resistivity times λ is 17.6 × 10⁻¹⁶ Ω m² in the ab plane and 25.4 along c, with a harmonic mean of 19.6.", "The remaining notes are on the crystal's structure and ground state.", "Learned potentials relaxed some other structures of this formula and put them higher, and DFT didn't calculate them, so one may still be lower."]}, "run_times": {"this_property": ["r²SCAN single point with band energies, 3 runs (2 atoms, 3,179 k-points): from 2 s (bands at 308 k-points) to 3 s (bands at 320 k-points) on 4 vCPUs (AMD EPYC), summing to 8 s.", "BoltzTraP2, band interpolation and Boltzmann transport, 2 runs (2 atoms): 6 s (2 bands, 308 irreducible k-points) and 17 s (3 bands, 850 irreducible k-points) on 4 vCPUs (Intel Xeon).", "Together these used 2.1 vCPU-minutes."]}}